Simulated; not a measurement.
{"material": "amorphous SiO₂/largely crystalline HfO₂ with an oxide layer of Hg, at 10.9×10¹⁴ cations/cm²", "family": "thinner and thicker dipole layers between amorphous silica and largely crystalline hafnia", "design": {"dopant": "Hg", "codopant": null, "share": 50, "cations": 12}, "added_cations_1e14_per_cm2": {"Hg": 10.88}, "method": "Learned potentials made this structure. NEP89 quenched the two films, and PET-MAD relaxed them, and then, with every mass set to 25 u, melted the middle of the stack at 5000 K, held it at 3200 K for 4.5 ps, cooled it to 1400 K in 9 ps and then to 100 K, and relaxed it. r²SCAN at 500 eV (PAW, Γ point, dipole correction) then relaxed it for up to 12 steps, towards 0.12 eV/Å. Atoms tagged 0 stayed where the potentials put them, and those tagged 2 moved as one body. The undoped stacks' and crystalline oxides' values were calculated beforehand in the DFT code, with the same PAW files. A threshold shift is the vacuum step of a blank, which is the same stack with a layer of HfO₂, less this stack's. The blank's layer has as many cations as this one. What HSE06 adds to the blank is taken from a blank with eight. No cell was tested for whether bonds still join the silica to the hafnia.", "check_against_measurements": "At this dose the method failed its check. With La, Al and Y, mean shifts from the blank were 0.37 V off, where predicting no shift gives 0.29, though the three came out in the measured order. From the stack with no layer, which wasn't the check's zero, they were 0.20 V off. The measured values were interpolated or scaled from other doses, and the other elements and quantities are unchecked at this one. No measured shift was compared for Hg.", "limits": "There is no silicon channel, gate metal or fixed charge, and the layer was put at the interface by hand. The potentials have no explicit long-range electrostatics. PET-MAD's energies favour large dipoles more than r²SCAN's do, so it probably exaggerates differences between layers. The slab's free faces can set its gap. The melt's height is fixed by an assumed volume for each oxide, which the added thickness mostly repeats.", "note": "This is one small glass. Its step scatters from glass to glass by 0.6 to 1.2 V, depending on the layer, so only the mean of many is a prediction. A state's shares are as the DFT code divides it among the atoms, and another division would give other shares.", "zero_of_the_shifts": "The blank only adds HfO₂ to HfO₂, which should shift nothing, yet its vacuum step lies 0.41 ± 0.05 V from that of the stack with no layer, for an unknown cause. So the zero of these shifts is unsure by about that much, and those from the blank were mostly more negative than the measured ones.", "r2SCAN": {"vacuum_step_hafnia_less_silica_eV": -1.752, "slab_gap_eV": 0.331, "highest_filled_state_shares": {"O": 0.72, "Si": 0.01, "Hf": 0.02, "Hg": 0.25}, "lowest_empty_state_shares": {"O": 0.74, "Si": 0.0, "Hf": 0.01, "Hg": 0.25}, "threshold_shift_V": 0.399, "largest_force_left_eV_per_angstrom": 1.041, "dopants": {"Hg": {"effective_coordination_number": 2.61, "oxygen_bond_angstrom": 2.206, "share_of_its_oxygens_on_Si": 0.23, "share_of_its_oxygens_on_Hf": 0.65}}, "Si_O_Si_bridges": 44, "oxygens_on_one_Si": 8, "O_O_bonds": 2}, "structure_from_the_learned_potentials": {"cell_angstrom": [10.5, 10.5, 30.0], "elements": "O O O O Si Si O Si Si Si Si O O Si O O O O Si O O O Si O O O Si Si O Si Si Si Si O O O O Si O O O Si O Si O O O O Si O O O O O O Si Si O Si O O O O O Si O O O O Si O O Hf O O O O O O O O O O O O O O Hf O Hf O Hf O O Hf O O O O O Hf Hf O Hf O O O O O Hf O Hf Hf Hf O Hf O Hf O Hf O O O O O O Hf Hf Hf O Hf O O O Hf Hf Hf O O O O Hf Hf O O Hg Hg O Hg Hg O O Hg Hg Hg O O O Hg O O Hg Hg O O Hg O Hg", "tags": "111001101011111101001001001001000101011101111011100000110100111010100101112111121122211222112212121121212222222112221212121211122212112121121112111111111111111111111111", "positions_angstrom": [[1.579, 3.067, 10.212], [9.569, 7.31, 10.788], [1.24, 2.736, 12.793], [1.158, 9.436, 7.09], [10.282, 9.322, 7.896], [8.543, 4.232, 13.329], [4.751, 7.858, 12.738], [3.871, 9.848, 6.404], [0.914, 2.102, 11.359], [7.702, 5.45, 6.355], [4.376, 0.034, 9.134], [0.208, 6.861, 13.13], [1.041, 5.594, 10.896], [7.211, 6.569, 14.685], [3.778, 7.005, 10.428], [9.814, 1.994, 11.052], [6.388, 6.367, 6.156], [3.251, 0.369, 13.066], [8.786, 3.986, 8.748], [4.925, 8.612, 6.234], [10.253, 4.529, 8.984], [4.45, 1.598, 8.725], [5.206, 7.167, 6.917], [8.297, 9.35, 9.77], [5.641, 7.363, 8.482], [8.546, 9.056, 5.316], [3.394, 7.307, 11.988], [4.771, 2.083, 7.212], [7.656, 3.997, 5.621], [1.21, 4.547, 9.666], [1.164, 9.407, 5.478], [3.706, 4.853, 7.812], [9.131, 0.048, 5.719], [4.81, 5.007, 9.055], [3.899, 6.18, 6.876], [9.175, 5.045, 12.06], [9.299, 10.493, 7.348], [8.252, 2.363, 11.141], [6.532, 9.284, 11.626], [2.993, 5.984, 12.814], [9.624, 7.906, 7.435], [9.627, 8.914, 10.602], [9.708, 9.68, 12.004], [7.01, 10.108, 10.328], [5.925, 10.068, 9.141], [0.422, 7.996, 5.07], [3.829, 10.225, 10.586], [7.33, 5.059, 14.066], [5.157, 6.46, 9.743], [3.931, 3.467, 6.98], [6.352, 2.299, 7.08], [4.395, 0.877, 6.169], [0.125, 0.099, 5.012], [2.744, 9.601, 5.219], [5.71, 6.774, 15.26], [2.688, 10.173, 11.721], [9.46, 7.758, 5.8], [0.219, 9.306, 9.452], [7.792, 2.586, 6.426], [8.871, 6.288, 5.579], [7.96, 3.512, 10.035], [7.302, 1.111, 10.817], [9.623, 3.865, 14.433], [8.246, 1.367, 5.437], [6.258, 7.791, 12.141], [8.867, 2.793, 7.637], [0.338, 2.4, 20.499], [2.251, 5.004, 8.511], [7.91, 5.144, 7.961], [10.266, 6.201, 11.724], [3.472, 9.816, 7.992], [1.487, 0.594, 11.184], [1.869, 9.441, 19.576], [3.198, 6.338, 16.975], [1.468, 9.466, 24.985], [2.79, 4.567, 19.207], [8.338, 6.912, 15.785], [8.177, 4.517, 19.165], [5.46, 5.61, 20.692], [6.71, 5.967, 24.988], [5.934, 1.568, 16.868], [8.496, 2.816, 16.995], [1.782, 7.715, 23.168], [9.526, 9.47, 24.935], [9.522, 5.974, 24.942], [0.592, 0.325, 18.866], [3.196, 2.433, 17.373], [5.563, 0.718, 24.556], [4.313, 4.225, 22.975], [8.155, 5.971, 23.466], [6.023, 6.261, 18.039], [4.364, 7.526, 20.908], [4.312, 0.718, 22.97], [7.038, 4.22, 23.172], [4.884, 7.366, 16.947], [7.037, 0.719, 23.172], [3.135, 1.187, 16.649], [4.268, 5.978, 24.933], [8.604, 7.713, 18.966], [0.831, 8.164, 18.389], [5.566, 4.219, 24.56], [7.269, 9.42, 19.343], [7.036, 7.719, 23.174], [4.339, 0.946, 20.861], [1.786, 0.718, 23.168], [9.565, 0.719, 22.982], [9.524, 2.469, 24.937], [6.711, 9.469, 24.988], [1.783, 4.221, 23.162], [2.9, 9.467, 23.452], [4.269, 9.47, 24.925], [9.741, 7.412, 17.163], [9.632, 0.766, 20.721], [0.32, 0.717, 24.563], [9.564, 4.221, 22.983], [5.562, 7.718, 24.56], [8.382, 9.44, 21.212], [0.321, 4.218, 24.564], [6.19, 8.022, 20.337], [0.318, 7.716, 24.566], [10.406, 8.795, 15.878], [1.467, 5.964, 24.986], [5.249, 2.703, 20.245], [1.467, 2.471, 24.979], [5.762, 0.229, 19.626], [3.041, 2.439, 21.367], [7.103, 6.082, 19.659], [2.903, 5.969, 23.454], [8.153, 9.469, 23.464], [4.27, 2.47, 24.924], [3.985, 4.223, 20.783], [6.711, 2.469, 24.984], [8.328, 2.179, 21.355], [0.362, 5.839, 17.306], [8.155, 2.469, 23.462], [9.761, 7.71, 20.884], [2.902, 2.47, 23.45], [3.079, 6.025, 21.409], [8.357, 6.266, 21.346], [9.565, 7.716, 22.982], [9.724, 2.783, 16.986], [1.903, 6.291, 18.544], [4.783, 0.218, 17.694], [4.312, 7.717, 22.972], [3.356, 9.445, 21.291], [1.695, 2.467, 18.948], [3.5, 9.903, 14.733], [6.262, 6.642, 10.95], [0.977, 5.386, 14.409], [9.97, 9.041, 13.895], [0.529, 6.333, 20.246], [3.293, 0.427, 19.185], [7.802, 0.618, 14.726], [0.38, 1.907, 14.531], [5.35, 2.925, 15.404], [6.116, 9.097, 17.655], [3.86, 9.212, 16.55], [8.443, 0.53, 19.072], [4.236, 4.651, 13.839], [2.345, 8.58, 11.997], [3.288, 7.815, 19.214], [2.317, 3.996, 16.079], [0.342, 0.478, 16.729], [7.849, 2.918, 12.621], [0.485, 9.397, 21.012], [9.93, 4.34, 20.666], [7.322, 7.516, 13.336], [7.232, 2.55, 19.218]]}, "structure_after_r2SCAN": {"cell_angstrom": [10.5, 10.5, 30.0], "elements": "O O O O Si Si O Si Si Si Si O O Si O O O O Si O O O Si O O O Si Si O Si Si Si Si O O O O Si O O O Si O Si O O O O Si O O O O O O Si Si O Si O O O O O Si O O O O Si O O Hf O O O O O O O O O O O O O O Hf O Hf O Hf O O Hf O O O O O Hf Hf O Hf O O O O O Hf O Hf Hf Hf O Hf O Hf O Hf O O O O O O Hf Hf Hf O Hf O O O Hf Hf Hf O O O O Hf Hf O O Hg Hg O Hg Hg O O Hg Hg Hg O O O Hg O O Hg Hg O O Hg O Hg", "tags": "111001101011111101001001001001000101011101111011100000110100111010100101112111121122211222112212121121212222222112221212121211122212112121121112111111111111111111111111", "positions_angstrom": [[1.612, 3.09, 10.284], [9.583, 7.29, 10.878], [1.101, 2.593, 12.826], [1.158, 9.436, 7.09], [10.282, 9.322, 7.896], [8.572, 4.149, 13.281], [4.76, 7.824, 12.727], [3.871, 9.848, 6.404], [0.896, 2.053, 11.321], [7.702, 5.45, 6.355], [4.379, 0.032, 9.125], [0.25, 6.757, 13.195], [1.094, 5.619, 10.889], [7.253, 6.483, 14.599], [3.791, 6.961, 10.428], [9.824, 1.93, 10.92], [6.388, 6.367, 6.156], [3.163, 0.268, 13.12], [8.786, 3.986, 8.748], [4.925, 8.612, 6.234], [10.255, 4.504, 9.032], [4.45, 1.598, 8.725], [5.206, 7.167, 6.917], [8.272, 9.254, 9.755], [5.641, 7.363, 8.482], [8.546, 9.056, 5.316], [3.4, 7.279, 11.973], [4.771, 2.083, 7.212], [7.656, 3.997, 5.621], [1.226, 4.546, 9.673], [1.164, 9.407, 5.478], [3.706, 4.853, 7.812], [9.131, 0.048, 5.719], [4.818, 4.989, 9.05], [3.899, 6.18, 6.876], [9.274, 4.953, 12.056], [9.299, 10.493, 7.348], [8.266, 2.306, 11.074], [6.515, 9.265, 11.605], [2.988, 5.983, 12.846], [9.624, 7.906, 7.435], [9.614, 8.879, 10.588], [9.671, 9.699, 11.972], [7.001, 10.059, 10.286], [5.917, 10.038, 9.106], [0.422, 7.996, 5.07], [3.869, 10.241, 10.608], [7.331, 4.983, 13.948], [5.172, 6.441, 9.725], [3.931, 3.467, 6.98], [6.352, 2.299, 7.08], [4.395, 0.877, 6.169], [0.125, 0.099, 5.012], [2.744, 9.601, 5.219], [5.753, 6.665, 15.18], [2.695, 10.14, 11.701], [9.46, 7.758, 5.8], [0.209, 9.281, 9.459], [7.792, 2.586, 6.426], [8.871, 6.288, 5.579], [7.952, 3.506, 10.036], [7.31, 1.066, 10.752], [9.582, 3.776, 14.46], [8.246, 1.367, 5.437], [6.266, 7.77, 12.114], [8.867, 2.793, 7.637], [0.437, 2.133, 20.413], [2.251, 5.004, 8.511], [7.91, 5.144, 7.961], [10.322, 6.162, 11.751], [3.472, 9.816, 7.992], [1.51, 0.568, 11.149], [2.027, 9.16, 19.462], [3.323, 6.009, 16.811], [1.607, 9.172, 24.886], [2.887, 4.349, 19.108], [8.401, 6.765, 15.692], [8.396, 4.311, 19.04], [5.578, 5.334, 20.532], [6.85, 5.674, 24.888], [6.152, 1.258, 16.482], [9.652, 3.191, 17.116], [1.922, 7.422, 23.069], [9.665, 9.177, 24.836], [9.661, 5.681, 24.843], [0.812, 0.106, 18.82], [3.487, 2.232, 17.306], [5.702, 0.424, 24.457], [4.452, 3.931, 22.876], [8.294, 5.677, 23.366], [6.17, 6.022, 17.901], [4.498, 7.241, 20.811], [4.452, 0.424, 22.871], [7.178, 3.926, 23.073], [4.959, 7.142, 16.911], [7.176, 0.425, 23.072], [3.355, 0.998, 16.51], [4.408, 5.684, 24.834], [8.72, 7.481, 18.845], [0.994, 7.957, 18.218], [5.706, 3.926, 24.46], [7.394, 9.191, 19.234], [7.176, 7.426, 23.075], [4.495, 0.652, 20.76], [1.925, 0.424, 23.069], [9.704, 0.426, 22.882], [9.664, 2.175, 24.837], [6.851, 9.176, 24.888], [1.922, 3.928, 23.063], [3.04, 9.173, 23.352], [4.409, 9.177, 24.826], [9.835, 7.252, 17.031], [9.799, 0.477, 20.612], [0.459, 0.424, 24.464], [9.703, 3.928, 22.884], [5.702, 7.425, 24.461], [8.506, 9.168, 21.094], [0.46, 3.924, 24.464], [6.303, 7.781, 20.221], [0.457, 7.423, 24.467], [10.394, 8.712, 15.786], [1.606, 5.67, 24.887], [5.338, 2.445, 20.137], [1.607, 2.178, 24.88], [5.943, 0.067, 19.479], [3.173, 2.132, 21.247], [7.246, 5.829, 19.529], [3.042, 5.675, 23.355], [8.292, 9.176, 23.365], [4.409, 2.176, 24.825], [4.09, 3.97, 20.697], [6.85, 2.175, 24.884], [8.468, 1.846, 21.264], [0.512, 5.719, 17.029], [8.294, 2.175, 23.363], [9.845, 7.467, 20.804], [3.041, 2.177, 23.35], [3.197, 5.754, 21.307], [8.478, 5.998, 21.228], [9.704, 7.422, 22.882], [10.865, 2.916, 17.04], [2.015, 6.059, 18.374], [4.928, 0.01, 17.546], [4.451, 7.424, 22.873], [3.493, 9.152, 21.166], [1.954, 2.204, 18.944], [3.47, 9.659, 14.703], [6.273, 6.612, 10.94], [0.955, 5.202, 14.441], [9.987, 8.985, 13.813], [0.624, 6.12, 20.05], [3.473, 0.127, 19.064], [8.343, 1.394, 16.167], [0.134, 1.667, 14.42], [5.385, 2.758, 15.169], [6.228, 8.886, 17.544], [3.913, 8.987, 16.53], [8.634, 0.253, 18.923], [4.278, 4.646, 13.769], [2.348, 8.543, 11.948], [3.452, 7.502, 19.06], [2.556, 3.802, 15.973], [0.438, 0.294, 16.727], [7.934, 2.805, 12.598], [0.626, 9.111, 20.892], [10.294, 4.15, 20.607], [7.35, 7.484, 13.295], [7.391, 2.464, 19.406]]}, "run_times": ["melt and quench of 2 cells with the learned potential PET-MAD, 64 runs (168 atoms): 2,185 to 7,542 s each on 4 vCPUs (AMD EPYC, Intel Xeon).", "r²SCAN relaxation, 117 runs (168 atoms): 182 to 1,627 s each on 16 vCPUs (AMD EPYC, Intel Xeon).", "HSE06 single point, 3 runs (168 atoms): 560 to 1,955 s each on 16 vCPUs (AMD EPYC, Intel Xeon)."]}